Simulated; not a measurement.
{"formula": "Zr3MnN", "space_group": "Cmcm", "property": "altermagnetism and spin splitting", "method": {"name": "r²SCAN", "program": "dft", "known_error": "Its classing of a given order agreed with a second analysis for all 137 antiferromagnets in our tests, so it is as sure as the calculated order and structure."}, "notes": ["The remaining notes are on the crystal's structure and ground state.", "r²SCAN can give a metal moments that are too large, or that the real one lacks, and can choose the wrong order."], "values": {"is_altermagnet": false, "largest_spin_moment_within_a_sphere_μB": 3.66}, "structure": {"cell": {"a": 3.296, "b": 11.748, "c": 8.932}, "sites": [["Zr", "4c", 0, 0.0472, 0.25], ["Zr", "8f", 0, 0.3721, 0.0485], ["Mn", "4c", 0, 0.7442, 0.25], ["N", "4a", 0, 0, 0]], "relaxed_in": "r²SCAN", "starting_structure": "a calculated one from the Alexandria database"}, "ground_state": {"method": "r²SCAN", "program": "dft", "energy_above_hull_meV_per_atom": 30, "magnetic_order": "antiferromagnetic"}, "notes_on_the_results": {"notes": ["In the calculated order, spins are parallel out to 3.30 Å, and opposed in all of the Mn–Mn pairs at 4.76 Å and in none at 6.10 Å. The real crystal's pattern can be another.", "It isn't an altermagnet, since an inversion takes one spin's atoms to the other's, which makes the two spins' bands the same at every k-point. None of the orders that were searched is one."]}}